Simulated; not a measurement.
{"formula": "MgNi2In2", "space_group": "P2_1/m", "property": "electric field gradients and quadrupole couplings", "method": {"name": "r²SCAN", "program": "our DFT code", "known_error": "In our tests on 74 crystals, 83 quadrupole couplings of various elements lay typically 10% from the measured ones, and within 25% four times in five, though small ones can be far off."}, "notes": ["The gradients are for atoms at rest. Vzz is the tensor's principal value of largest size. A coupling is the size of eQVzz/h, for the isotope's tabulated quadrupole moment Q (Stone, IAEA, INDC(NDS)-0833, 2021). A site's number counts its element's sites in the structure's order.", "Spin–orbit coupling is left out, which can move the gradients at and beside In. In our tests it moved some heavy elements' by next to nothing, and Bi's in Bi₂Se₃ by over half."], "caution": "Some of these results are doubtful; see the notes after them.", "values": {"sites": {"Mg": {"Vzz_1e21_V_per_m2": 2.72, "asymmetry": 0.11, "isotope": "25Mg", "quadrupole_coupling_size_MHz": 13.1, "highest_NQR_line_MHz": 3.92}, "Ni1": {"Vzz_1e21_V_per_m2": 0.91, "asymmetry": 0.25, "isotope": "61Ni", "quadrupole_coupling_size_MHz": 3.58, "highest_NQR_line_MHz": 1.81}, "Ni2": {"Vzz_1e21_V_per_m2": 1.86, "asymmetry": 0.64, "isotope": "61Ni", "quadrupole_coupling_size_MHz": 7.3, "highest_NQR_line_MHz": 3.89}, "In1": {"Vzz_1e21_V_per_m2": 15.5, "asymmetry": 0.78, "Vzz_axis": "at 77° to its shortest bond (to Ni)", "isotope": "115In", "quadrupole_coupling_size_MHz": 290, "highest_NQR_line_MHz": 45.9}, "In2": {"Vzz_1e21_V_per_m2": -17.4, "asymmetry": 0.42, "Vzz_axis": "at 14° to its shortest bond (to Ni)", "isotope": "115In", "quadrupole_coupling_size_MHz": 325, "highest_NQR_line_MHz": 53.4}}}, "structure": {"cell": {"a": 5.173, "b": 4.299, "c": 8.101, "beta": 107.59}, "sites": [["Mg", "2e", 0.0578, 0.25, 0.2543], ["Ni", "2e", 0.8105, 0.25, 0.9085], ["Ni", "2e", 0.9018, 0.25, 0.5558], ["In", "2e", 0.3096, 0.25, 0.9457], ["In", "2e", 0.4241, 0.25, 0.6121]], "relaxed_in": "r²SCAN", "starting_structure": "a calculated one from the Alexandria database"}, "ground_state": {"method": "r²SCAN", "program": "our DFT code", "energy_above_hull_meV_per_atom": 57, "magnetic_order": "none"}, "notes_on_the_results": {"notes": ["By Löwdin's projections, In1's p orbital along the axis of Vzz holds 0.77 electrons, and the two across it 0.91 each on average; In2's p orbital along the axis of Vzz holds 1.06 electrons, and the two across it 0.74 each on average. These counts move charge from anions to cations, so they compare only between sites with like neighbours, and to about 0.03 electron. In our tests such counts followed large changes of a gradient, but not always those of about 10%.", "The gradient at Ni1 and Ni2 is less sure than the known error says. In our repeats of gradients over 0.3 × 10²¹ V/m² that passed our other checks, our DFT code's and VASP's sizes differed by over a quarter at 17 of 48 sites of Ni and 12 of 44 of Ir, against 4% of all others.", "At Mg, Ni1 and Ni2, a coarser mesh of k-points may change the gradient by up to a quarter, or by 0.04 × 10²¹ V/m² where it is small.", "The remaining notes are on the crystal's structure and ground state.", "Another structure of this formula, one built by analogy with a form of MgPd₂In₂, in space group P-3m1, lies 52 meV per atom below the crystal."]}, "run_times": {"this_property": ["Our DFT code, r²SCAN single point with electric field gradients, 2 runs (10 atoms): 25 s (1,080 k-points) and 57 s (2,304 k-points) on 16 vCPUs (Intel Xeon).", "Our DFT code, r²SCAN single point (10 atoms, 480 k-points): 21 s on 16 vCPUs (Intel Xeon).", "Together these used 27 vCPU-minutes."]}}